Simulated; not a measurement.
{"formula": "KLaSiS4", "space_group": "P2_1/m", "property": "point defect", "of": {"defect": "S vacancy", "site": ["S", "4f", 0.5002, 0.0024, 0.2317]}, "method": {"name": "HSE06 supercell at one k-point, with the atoms held where r²SCAN+rVV10 left them after a search in PBEsol, and corrected for its size", "program": "VASP 6.6.1, with our DFT code for the band gap and the permittivities, and pydefect 0.10.1 for the correction", "known_error": "Seven anion vacancies' levels were 0.5 eV from measured ones on average."}, "notes": ["Only the nearest neighbours are listed, so longer bonds may be left out.", "The remaining notes are on the crystal's structure and ground state.", "The gap in r²SCAN+rVV10 is typically 20 to 30% too narrow, by our tests."], "caution": "Some of these results are doubtful; see the notes after them.", "values": {"host_band_gap_eV": 3.54, "stable_charges": [2, 0], "further_charges_may_be_stable": true, "transition_levels": [{"charges": "+2/0", "above_valence_band_eV": 1.8, "below_conduction_band_eV": 1.74}]}, "structure": {"cell": {"a": 6.564, "b": 6.571, "c": 8.604, "beta": 107.51}, "sites": [["K", "2e", 0.2218, 0.25, 0.4326], ["La", "2e", 0.267, 0.25, 0.9476], ["Si", "2e", 0.7103, 0.25, 0.8092], ["S", "2e", 0.8898, 0.25, 0.0619], ["S", "2e", 0.906, 0.25, 0.6564], ["S", "4f", 0.5002, 0.0024, 0.2317]], "relaxed_in": "r²SCAN+rVV10", "starting_structure": "a calculated one from the Materials Project"}, "ground_state": {"method": "r²SCAN+rVV10", "program": "our DFT code", "energy_above_hull_meV_per_atom": 0, "magnetic_order": "none"}, "notes_on_the_results": {"notes": ["The perfect crystal gains by a distortion that a defect or a carrier set off in another calculation, so it is probably unstable at 0 K, and these numbers are for the undistorted form.", "Charges from +2 to 0 were calculated, in a supercell of 56 atoms whose images lie 11.2 Å apart. There, at one mean-value k-point, away from Γ, VASP relaxed eight defect structures with PBEsol, and then, with r²SCAN+rVV10, the best at each charge that the defect held. A relaxation stops, often at its first step in the second functional, once it is predicted to gain under 4 meV more in the first or 8 meV in the second, and that gain is counted. One that runs out of steps may have up to 50 meV left. The size correction (after Kumagai and Oba) uses a static permittivity taken as 7 to 92 by axis. In our DFT code's perturbation theory with r²SCAN a polar vibration is imaginary, at 36i cm⁻¹, so the crystal has no static permittivity of its own, and that vibration is taken as real and very soft. Of three sites it is on the one that is lowest at a charge of +2, by 0.75 and 0.78 eV in PBEsol. Its other charges were started only there, and on another site its levels may differ.", "VASP then ran HSE06 on three of the defect's structures and on the perfect cell, with the atoms held. Those are the states that were stable in r²SCAN or might become so, and the hybrid hasn't tested any other charge. The valence-band top is the perfect cell's highest level, moved by r²SCAN's step from its k-point to the true top, and the gap of 3.5 eV is HSE06's by our DFT code.", "As the Fermi level rises through the gap, the defect's charge goes from +2 to 0. (+2/0) lies 1.80 eV above the valence-band top and 1.74 eV below the conduction-band bottom. It takes more than one electron at once (negative U), and there the charge +1 lies 0.30 eV higher. No negative state was found to be stable in the gap.", "Counting from the valence-band top, the study from r²SCAN+rVV10's energies, in the same gap, has (+2/0) at 1.66 eV.", "At a charge of +2, one Si atom nearby moves 1.0 Å away from the site, and then has 4 S at 2.07 to 2.34 Å. At a charge of 0, its nearest Si (at first 2.12 Å away) moves about 0.4 Å inwards.", "Much of the conduction-band bottom lies on La, whose 4f levels r²SCAN+rVV10 misplaces, so the defect's levels are less sure than usual. No run was made at a negative charge, since the search stops where PBEsol shows no level of the defect's own for more electrons, so such a state isn't ruled out.", "HSE06 often makes so wide a gap too narrow, by a few tenths of an eV or, in the widest, by over 2 eV, so levels may lie further from one edge or both than is given, and one just inside the true gap may be missed."]}, "run_times": {"this_property": ["Our DFT code, r²SCAN single point (14 atoms, 24 k-points): 7 s on 4 vCPUs (AMD EPYC).", "Our DFT code, r²SCAN single point (14 atoms, 120 k-points): 8 s on 16 vCPUs (AMD EPYC).", "Our DFT code, r²SCAN single point with band energies (14 atoms, 24 k-points, bands at 76 k-points): 9 s on 16 vCPUs (AMD EPYC).", "Our DFT code, r²SCAN single point with band energies (14 atoms, 24 k-points, bands at 21 k-points): 11 s on 4 vCPUs (AMD EPYC).", "Our DFT code, HSE06 single point with band energies (14 atoms, 18 k-points, bands at 2 k-points): 61 s on 16 vCPUs (Intel Xeon).", "Our DFT code, r²SCAN single point with band energies (14 atoms, 60 k-points, bands at 4 k-points): 19 s on 4 vCPUs (Intel Xeon).", "Our DFT code, r²SCAN DFPT Γ-point phonons, permittivity and Born charges with their ground state (14 atoms, 24 k-points, further k-points of its own for the field's response): 27 s on 16 vCPUs (Intel Xeon).", "Our DFT code, r²SCAN DFPT Γ-point phonons with their ground state (14 atoms, 96 k-points): 46 s on 16 vCPUs (Intel Xeon).", "pydefect, finite-size charge corrections, 10 runs: 2 to 4 s each on 4 vCPUs, summing to 33 s.", "Its runs, timed or not, include those on the perfect crystal, and the semilocal search for the defect's structures."]}}